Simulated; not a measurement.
{"formula": "Mn3Cr(PO4)4", "space_group": "Pm", "property": "effective masses", "method": {"name": "r²SCAN+U without spin–orbit coupling or phonons, as the bare bands' conductivity masses, averaged over each edge's carriers at 300 K", "program": "The DFT code and BoltzTraP2 26.3.1", "known_error": "We have no test on magnets, whose masses depend strongly on the functional and the U."}, "notes": ["A carrier's mass is the harmonic mean over directions.", "The distance to the next band is the least at one k-point, among the states within 0.1 eV of the edge.", "A density-of-states mass is that of one band with both spins which would hold as many carriers.", "The moments are held in their order, which a real crystal may have lost at 300 K. Another order, even of nearly the same energy, can halve or double a heavy mass.", "Values are capped at 50 mₑ. A heavier mass is only rough, and the interpolation's noise can make it far too light.", "These masses can depend strongly on the U, and with the same U two codes differed by a quarter in one of our tests. Real carriers in such a crystal may hop as small polarons, which are left out.", "Coordinates of k are in the reciprocal axes of the conventional cell.", "The remaining notes are on the crystal's structure and ground state.", "In our tests on oxides, the gap in r²SCAN with a U missed measured ones by 0.5 eV on average, and was about as often too wide as too narrow.", "r²SCAN+U can choose the wrong magnetic order, or give one to a crystal that really has none."], "caution": "Some of these results are doubtful; see the notes after them.", "structure": {"cell": {"a": 4.769, "b": 5.852, "c": 9.665, "beta": 90.91}, "sites": [["Mn", "1a", 0, 0, 0], ["Mn", "1a", 0.338, 0, 0.4948], ["Mn", "1b", 0.4971, 0.5, 0.9334], ["Cr", "1b", 0.8627, 0.5, 0.441], ["P", "1a", 0.5194, 0, 0.8108], ["P", "1a", 0.8077, 0, 0.3094], ["P", "1b", 0.0307, 0.5, 0.1226], ["P", "1b", 0.3088, 0.5, 0.6231], ["O", "1a", 0.1268, 0, 0.3333], ["O", "1a", 0.2041, 0, 0.8362], ["O", "1a", 0.5638, 0, 0.6543], ["O", "1a", 0.7589, 0, 0.153], ["O", "1b", 0.0867, 0.5, 0.2772], ["O", "1b", 0.2509, 0.5, 0.7773], ["O", "1b", 0.6198, 0.5, 0.5995], ["O", "1b", 0.7131, 0.5, 0.0955], ["O", "2c", 0.1753, 0.2952, 0.0507], ["O", "2c", 0.1502, 0.2985, 0.5479], ["O", "2c", 0.6703, 0.2051, 0.8799], ["O", "2c", 0.6654, 0.2077, 0.3801]], "relaxed_in": "r²SCAN+U (U = 1.7 eV on Mn and 1 eV on Cr)", "starting_structure": "a calculated one from the Materials Project"}, "values": {"electron_mass_mₑ": 2.5, "electron_masses_by_direction_mₑ": {"along b": 0.99, "at 5° from the normal to the ab plane": 7.1, "at 5° from a": 34}, "electron_density_of_states_mass_mₑ": 4.0, "effective_density_of_conduction_states_at_300_K_per_cm3": 2e+20, "conduction_bottom_at": "zone-boundary point k = (0.5, 0, 0)", "distance_to_the_next_conduction_band_of_its_spin_eV": 0.22, "distance_to_the_conduction_bottom_of_the_other_spin_eV": 0.26, "hole_mass_mₑ": 2.5, "hole_masses_by_direction_mₑ": {"along b": 0.84, "at 24° from a": "over 50", "along [101]": "over 50"}, "hole_density_of_states_mass_mₑ": 5.8, "effective_density_of_valence_states_at_300_K_per_cm3": 3.5e+20, "valence_top_at": "zone-boundary point k = (0.5, 0, 0)", "distance_to_the_next_valence_band_of_its_spin_eV": 0.13, "distance_to_the_valence_top_of_the_other_spin_eV": 0.02}, "ground_state": {"method": "r²SCAN+U", "program": "dft", "energy_above_hull_meV_per_atom": 23, "magnetic_order": "ferrimagnetic"}, "notes_on_the_results": {"notes": ["Holes, whose edge lies at the zone-boundary point k = (0.5, 0, 0): 0.84 mₑ along b, 63 at 24° from a and 160 along [101], with a harmonic mean of 2.47. Their density-of-states mass, that of one band with both spins which would hold as many carriers as all their valleys do, is 5.79 mₑ. At the edge's own wavevector, the next band of its spin lies 0.25 eV lower. Among the states within 0.1 eV of the edge, that vertical distance falls to about 0.13 eV. The other spin's edge lies about 0.02 eV lower.", "The gap of these bands, 1.30 eV, is well under HSE06's, 2.80, but HSE06 can overstate the gaps of such compounds, so either may be the nearer.", "The remaining notes are on the crystal's structure and ground state.", "In rougher runs, whose k-points may differ, another magnetic order has nearly the lowest one's energy, and a gap in r²SCAN+U that is about 0.4 eV narrower."]}, "run_times": {"this_property": ["r²SCAN+U single point with band energies, 6 runs (24 atoms, 168 k-points, spin-polarised): from 43 s (bands at 1 k-point) to 1.9 min (bands at 320 k-points) on 16 vCPUs (AMD EPYC), summing to 8.8 min.", "BoltzTraP2, band interpolation and Boltzmann transport (24 atoms, 9 bands, 568 irreducible k-points): 6 s on 4 vCPUs (AMD EPYC).", "Together these used 2.4 vCPU-hours."]}}